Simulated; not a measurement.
{"formula": "NaBH4", "space_group": "P4_2/nmc", "property": "Seebeck coefficient against doping and temperature", "of": {"carriers": "electrons"}, "method": {"name": "Boltzmann equation at a constant relaxation time, on HSE06's bands with spin–orbit coupling, as our own script fitted them to its levels and r²SCAN's", "program": "The DFT code and BoltzTraP2 26.3.1", "known_error": "In our only tests with gaps over 1 eV in r²SCAN, on three oxides and TiCoSb, whose gaps reach 2.2 eV, it fell short of all 14 measured coefficients, typically by a third."}, "notes": ["BoltzTraP2 interpolated the bands from 195 k-points that symmetry leaves distinct, and misses further points near the edges by about 1 meV.", "Each mass is that of one parabolic band with as many electrons and the same conductivity or Seebeck coefficient.", "The values without an axis are for grains of all orientations side by side.", "While one sign of carrier conducts, the coefficient depends on how the relaxation time changes with energy, and not on its length. The second set of values has scattering in proportion to the density of states, which in doped crystals missed measurements by more, nearly always falling short, and sometimes had the wrong sign.", "Doping only moves the Fermi level in the static crystal's bands, which is crude at 10²¹ per cm³. Phonon drag and polarons are left out, and whether the crystal can be so doped or so heated isn't calculated.", "The remaining notes are on the crystal's structure and ground state.", "The gap in r²SCAN is typically 20 to 30% too narrow, by our tests."], "caution": "Some of these results are doubtful; see the notes after them.", "structure": {"origin_choice": 2, "cell": {"a": 4.294, "c": 5.803}, "sites": [["Na", "2a", 0.75, 0.25, 0.75], ["B", "2b", 0.75, 0.25, 0.25], ["H", "8g", 0.25, 0.5175, 0.6295]], "relaxed_in": "r²SCAN", "starting_structure": "a calculated one from the Materials Project"}, "values": {"net_doping_per_cm3": [1e+18, 1e+19, 1e+20, 1e+21], "seebeck_coefficient_microvolt_per_K": {"300 K": [-486, -292, -134, -56], "600 K": [-620, -423, -242, -108], "900 K": [-700, -503, -312, -151]}, "seebeck_coefficient_with_scattering_by_density_of_states_microvolt_per_K": {"300 K": [-423, -230, -63, -32], "600 K": [-520, -323, -140, -51], "900 K": [-590, -393, -205, -76]}, "seebeck_coefficient_by_axis_microvolt_per_K": {"a": {"300 K": [-486, -291, -132, -54], "600 K": [-614, -418, -236, -106], "900 K": [-695, -498, -307, -149]}, "c": {"300 K": [-489, -296, -144, -62], "600 K": [-638, -442, -261, -114], "900 K": [-717, -519, -327, -156]}}, "conductivity_over_relaxation_time_1e18_per_ohm_m_s": {"300 K": [0.051, 0.5, 4.9, 41], "600 K": [0.047, 0.46, 4.5, 40], "900 K": [0.043, 0.43, 4.2, 39]}, "conductivity_over_relaxation_time_by_axis_1e18_per_ohm_m_s": {"a": {"300 K": [0.06, 0.6, 5.7, 44], "600 K": [0.054, 0.53, 5.2, 43], "900 K": [0.048, 0.48, 4.7, 42]}, "c": {"300 K": [0.032, 0.32, 3.2, 35], "600 K": [0.033, 0.33, 3.3, 34], "900 K": [0.033, 0.33, 3.3, 32]}}, "fermi_level_above_the_conduction_band_bottom_eV": {"300 K": [-0.08, -0.02, 0.08, 0.25], "600 K": [-0.22, -0.1, 0.03, 0.23], "900 K": [-0.4, -0.22, -0.04, 0.21]}, "conductivity_mass_in_electron_masses": {"300 K": [0.56, 0.56, 0.58, 0.68], "600 K": [0.6, 0.61, 0.62, 0.7], "900 K": [0.66, 0.66, 0.67, 0.73]}, "seebeck_mass_in_electron_masses": {"300 K": [0.95, 0.96, 1.1, 1.9], "600 K": [1.3, 1.3, 1.5, 2.0], "900 K": [1.7, 1.7, 1.7, 2.1]}, "highest_power_factor_over_relaxation_time_1e10_W_per_m_K2_s": {"300 K": 15, "600 K": 47, "900 K": 88}, "doping_at_that_power_factor_per_cm3": {"300 K": 5e+20, "600 K": 1e+21, "900 K": 1e+21}, "seebeck_coefficient_at_that_power_factor_microvolt_per_K": {"300 K": -83, "600 K": -108, "900 K": -151}, "with_a_coefficient_of_at_least_100_microvolt_per_K": {"highest_power_factor_over_relaxation_time_1e10_W_per_m_K2_s": {"300 K": 13}, "doping_at_that_power_factor_per_cm3": {"300 K": 3e+20}, "seebeck_coefficient_at_that_power_factor_microvolt_per_K": {"300 K": -100}}, "gap_of_these_bands_eV": 7.62}, "ground_state": {"method": "r²SCAN", "program": "dft", "energy_above_hull_meV_per_atom": 0, "magnetic_order": "none"}, "notes_on_the_results": {"notes": ["The bands are r²SCAN's, corrected by a fit to HSE06's own levels at 60 k-points. Near the edges the fit misses a point that is left out of it by about 1 meV, on average.", "The bands have a gap of 7.62 eV, against a gap of 6.84 eV in r²SCAN with spin–orbit coupling.", "Within 0.3 eV of their bottom, the conduction bands have minima at a point near k = (0, 0, 0.24) (2 valleys) and at a point near k = (0.4, 0.4, 0) (4 valleys, 0.13 eV higher). Here k is in the reciprocal axes of the conventional cell. Valleys with a barrier of under 15 meV between them count as one.", "The highest power factor is sought among the dopings of 10¹⁷ to 10²¹ per cm³ that give the coefficient the carriers' own sign, and leave the Fermi level within 0.5 eV of the gap. At 600 and 900 K it is still rising at one of those limits. At 300 K its coefficient is under 100 μV/K in size, so the carriers' own conduction of heat would leave a poor thermoelectric.", "The remaining notes are on the crystal's structure and ground state.", "The crystal's relaxation began in space group P-42_1c with 12 atoms in the primitive cell, and ended within 0.03 Å of the higher symmetry of space group P4_2/nmc."]}, "run_times": {"this_property": ["r²SCAN+SOC single point with band energies, 3 runs (12 atoms, 96 k-points): from 5 s (bands at 48 k-points) to 8 s (bands at 63 k-points) on 16 vCPUs (AMD EPYC), summing to 21 s.", "r²SCAN+SOC single point with band energies, 3 runs (12 atoms, 96 k-points): from 4 s (bands at 12 k-points) to 8 s (bands at 5 k-points) on 4 vCPUs, summing to 19 s.", "Gaussian-process model of a hybrid's correction to the bands, 3 runs: 1 s each on 4 vCPUs (Intel Xeon), summing to 3 s.", "HSE06+SOC single point with band energies, 2 runs (12 atoms, 54 k-points, light settings): 23 s (bands at 20 k-points) and 30 s (bands at 28 k-points) on 16 vCPUs (AMD EPYC).", "BoltzTraP2, band interpolation and Boltzmann transport (12 atoms, 9 bands, 195 irreducible k-points): 6 s on 4 vCPUs (Intel Xeon).", "BoltzTraP2, band interpolation and search for valleys (12 atoms, 9 bands, 195 irreducible k-points): 2 s on 4 vCPUs (Intel Xeon).", "Together these used 22 vCPU-minutes."]}}